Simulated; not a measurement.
{"formula": "CsInTe2", "space_group": "C2/c", "property": "relaxed structure and ground state", "method": {"name": "vdW-DF-cx", "program": "VASP 6.6.1", "in_general": "The crystal is relaxed with density functional theory in VASP, a plane-wave PAW code, using vdW-DF-cx, a nonlocal van der Waals functional, with spin. DFT starts from a learned potential's guess (PET-MAD or PET-OMat) where that lies near the starting structure, and from the starting structure too where the guess goes far. A few collinear magnetic orders are tried wherever a moment survives, and the relaxation keeps the starting symmetry unless such an order lowers it. All this is at 0 K, for perfectly ordered crystals, without zero-point energy, spin–orbit coupling or a Hubbard U. VASP gives the energies, forces and stresses, and our own optimiser moves the atoms and the cell, with the stress corrected for the finite cutoff.", "caveats": ["Spin–orbit coupling, which is left out, may narrow this gap. In our tests on 257 tellurides, pooled over methods from PBE and r²SCAN to hybrids and G₀W₀, it took 0.2 eV off the gap in the median, and up to 0.6."]}, "structure": {"cell": {"a": 12.321, "b": 12.321, "c": 18.198, "beta": 99.7}, "sites": [["Cs", "8f", 0.0336, 0.1862, 0.3987], ["Cs", "8f", 0.2173, 0.435, 0.114], ["In", "8f", 0.1029, 0.1864, 0.6647], ["In", "8f", 0.147, 0.4373, 0.8317], ["Te", "4e", 0, 0.4167, 0.25], ["Te", "4e", 0, 0.9579, 0.25], ["Te", "8f", 0.0497, 0.3116, 0.9307], ["Te", "8f", 0.203, 0.0582, 0.5671], ["Te", "8f", 0.2302, 0.1878, 0.2531]], "relaxed_in": "vdW-DF-cx", "starting_structure": "a measured one from the Crystallography Open Database", "before_relaxation": {"space_group": "C2/c", "cell": {"a": 12.355, "b": 12.362, "c": 18.105, "beta": 99.89}, "sites": [["Cs", "8f", 0.0361, 0.1874, 0.3966], ["Cs", "8f", 0.2154, 0.4372, 0.1108], ["In", "8f", 0.1031, 0.1877, 0.6654], ["In", "8f", 0.1458, 0.4369, 0.8336], ["Te", "4e", 0, 0.4222, 0.25], ["Te", "4e", 0, 0.9527, 0.25], ["Te", "8f", 0.0461, 0.3127, 0.9304], ["Te", "8f", 0.2049, 0.0614, 0.5698], ["Te", "8f", 0.235, 0.1878, 0.2507]]}}, "values": {"volume_Å3_per_atom": 42.55, "density_g_per_cm3": 4.91, "formation_energy_eV_per_atom": -0.718, "band_gap_eV": 1.43, "least_direct_gap_eV": 1.43, "magnetic_order": "none"}, "measured": ["Measured at an unlisted temperature: a = 12.355 Å, b = 12.362 Å, c = 18.105 Å and β = 99.89° (Lin et al., Inorganic Chemistry, 2013; COD 4336326). The relaxed volume is the same. In the measured cell, the relaxed fractional coordinates put every atom within 0.08 Å of its measured place."], "notes_on_the_results": {"notes": ["Relaxed CsInTe₂: space group C2/c, 32 atoms in the primitive cell, 42.55 Å³ per atom, 4.91 g/cm³", "Neighbours: Cs1 has 8 Te at 3.75 to 4.49 Å and 2 Cs at 4.33 and 4.39 Å. Cs2 has 8 Te at 3.90 to 4.51 Å, 2 Cs at 4.33 and 4.39 Å and 2 In at 4.48 and 4.51 Å. In1 and In2 have 4 Te at 2.80 to 2.81 Å [InTe₄ tetrahedron, angles 100 to 115°]. Te1, Te2 and Te5 have 2 In at 2.80 Å (100 to 101° apart) and 4 Cs at 3.88 to 3.95 Å. Te3 and Te4 have 2 In at 2.80 to 2.81 Å (101 to 103° apart) and 4 Cs at 3.75 to 4.51 Å.", "Formation energy: −0.718 eV per atom, from bcc Cs (space group Im-3m), tetragonal In (space group I4/mmm) and trigonal Te (space group P3_121).", "Magnetism: no moments survive from a start with parallel spins.", "Band gap (vdW-DF-cx): 1.43 eV, direct, at Γ. Spin–orbit coupling, which is left out, may narrow this gap. In our tests on 257 tellurides, pooled over methods from PBE and r²SCAN to hybrids and G₀W₀, it took 0.2 eV off the gap in the median, and up to 0.6."]}, "run_times": {"this_calculation": ["The learned potential PET-MAD, first guess at the structure, which DFT may not use (32 atoms): 13 s on 4 vCPUs (AMD EPYC).", "VASP, vdW-DF-cx single point (32 atoms, 4 k-points, spin-polarised, light settings): 4.3 min on 32 vCPUs (AMD EPYC).", "The learned potential PET-OMat, finite-difference Hessian to precondition DFT's relaxation, 2 runs (32 atoms): 10 to 11 s each on 4 vCPUs (Intel Xeon).", "VASP, vdW-DF-cx relaxation, 2 runs (32 atoms, 4 steps): 22 min (4 k-points) and 36 min (18 k-points) on 32 vCPUs.", "VASP, vdW-DF-cx single point with band energies (32 atoms, 9 k-points, bands at 96 k-points): 43 min on 32 vCPUs (AMD EPYC).", "Together these used 56 vCPU-hours."]}}